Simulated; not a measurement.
{"formula": "YRh3B", "space_group": "Pm-3m", "property": "magnetocrystalline anisotropy and orbital moments", "method": {"name": "r²SCAN with spin–orbit coupling, by second variation with a local stand-in for r²SCAN's exchange–correlation kernel in the spins' response", "program": "dft", "known_error": "We haven't tested its orbital moments against measurements."}, "notes": ["Orbital moments are means over a site's atoms, within atomic spheres, in second variation, and positive where parallel to the atom's spin.", "The finest k-mesh has 500 points, with 52 empty bands and a smearing of 0.1 eV."], "caution": "The crystal's structure or ground state is in some doubt; see the notes after the results.", "structure": {"cell": {"a": 4.175}, "sites": [["Y", "1a", 0, 0, 0], ["Rh", "3c", 0, 0.5, 0.5], ["B", "1b", 0.5, 0.5, 0.5]], "relaxed_in": "r²SCAN", "starting_structure": "a measured one from the Crystallography Open Database"}, "values": {"anisotropy_constant_MJ_per_m3": null, "spin_magnetisation_T": 0.07, "orbital_moments_μB": {"spins along a": {"Rh": 0.007}}}, "ground_state": {"method": "r²SCAN", "program": "dft", "energy_above_hull_meV_per_atom": 0, "magnetic_order": "ferromagnetic", "kind_of_order_is_decided_in_this_method": false}, "notes_on_the_results": {"notes": ["Spin–orbit coupling is added to the collinear state by second variation. In r²SCAN the spin moments within atomic spheres are Rh 0.15 μB.", "The crystal and its order are cubic, so to second order in the coupling no direction is favoured. The fourth-order constant that is left isn't calculated. In a metal it is usually some hundredths of a MJ/m³, but can be much more where an atom has a large orbital moment.", "The remaining notes are on the crystal's structure and ground state.", "The magnetic order is undecided, since the lowest states are too close to rank with confidence. DFT often gives a metal weak moments that the real one lacks, so this one's may not be real."]}, "run_times": {"this_property": ["r²SCAN single point with force-theorem magnetic anisotropy (5 atoms, 500 k-points, spin-polarised): 11 s on 4 vCPUs (AMD EPYC)."]}}